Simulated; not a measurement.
{"formula": "RbCoC4O4", "space_group": "C2/c", "property": "Bader charges", "method": {"name": "r²SCAN, with Bader's analysis of the density", "program": "our DFT code", "known_error": "In our tests on over 100 crystals, our DFT code's and VASP's mean charges of an element differed by 0.01 e in the median, and by about 0.3 e at most, in perchlorates, where our DFT code's match a calculation with all the electrons."}, "notes": ["Sites are numbered by element in the order of the structure's list, and are given only where an element's atoms differ by 0.05 e or more.", "A Bader charge is not an oxidation state: in a salt it's usually smaller, and in an alloy it also counts how the atoms share the space.", "Our own script averages the atoms' charges, and gives any maximum of the density on a bond between two like atoms of a non-metal or metalloid to those atoms.", "The remaining notes are on the crystal's structure and ground state.", "The gap in r²SCAN is typically 20 to 30% too narrow, by our tests."], "values": {"mean_charges_e": {"Rb": 0.91, "Co": 0.58, "C": 0.88, "O": -1.25}, "charges_of_unlike_sites_e": {"C1": 0.93, "C2": 0.92, "C3": 0.84, "C4": 0.83}, "mean_basin_volumes_Å3": {"Rb": 28.3, "Co": 13.4, "C": 13.0, "O": 20.2}}, "structure": {"cell": {"a": 22.287, "b": 5.852, "c": 14.389, "beta": 125.71}, "sites": [["Rb", "8f", 0.1721, 0.045, 0.0607], ["Co", "8f", 0.1243, 0.2909, 0.2626], ["C", "8f", 0.0393, 0.1674, 0.1566], ["C", "8f", 0.1081, 0.4573, 0.3465], ["C", "8f", 0.1518, 0.4851, 0.2033], ["C", "8f", 0.1863, 0.0722, 0.3421], ["O", "8f", 0.0176, 0.0887, 0.4122], ["O", "8f", 0.0969, 0.4276, 0.9001], ["O", "8f", 0.1711, 0.3782, 0.6672], ["O", "8f", 0.2261, 0.077, 0.8976]], "relaxed_in": "r²SCAN", "starting_structure": "a measured one from the Crystallography Open Database"}, "ground_state": {"method": "r²SCAN", "program": "our DFT code", "energy_above_hull_meV_per_atom": 257, "magnetic_order": "none"}, "notes_on_the_results": {"notes": ["The basins leave out 8% of the cell, where the density is under 0.001 electrons per bohr³."]}, "run_times": {"this_property": ["Our DFT code, r²SCAN single point with Bader charges (40 atoms, 60 k-points): 31 s on 16 vCPUs (AMD EPYC)."]}}